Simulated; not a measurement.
{"formula": "CaMg3SiN4", "space_group": "I4_1/a", "property": "point defect", "of": {"defect": "Al on Si's site"}, "method": {"name": "HSE06 supercell at one k-point, with the atoms held where r²SCAN left them after a search in PBEsol, and corrected for its size", "program": "VASP 6.6.1, with our DFT code for the band gap and the permittivities, and pydefect 0.10.1 for the correction", "known_error": "Only two deep acceptors' levels were checked, which were 0.06 and 0.13 eV deeper than measured; it binds localised holes less deeply than our study in r²SCAN, by up to 2 eV in the widest gaps."}, "notes": ["Charges from +1 to −1 were calculated, in a supercell of 72 atoms whose images lie 10.5 Å apart. There, at one mean-value k-point, away from Γ, VASP relaxed nine defect structures with PBEsol, and then, with r²SCAN, the best at each charge that the defect held. A relaxation stops, often at its first step in the second functional, once it is predicted to gain under 4 meV more in the first or 8 meV in the second, and that gain is counted. One that runs out of steps may have up to 50 meV left. The size correction (after Kumagai and Oba) uses a static permittivity of 12.6 to 15.0 by axis.", "Only the nearest neighbours are listed, so longer bonds may be left out.", "The remaining notes are on the crystal's structure and ground state.", "The gap in r²SCAN is typically 20 to 30% too narrow, by our tests."], "caution": "Some of these results are doubtful; see the notes after them.", "structure": {"origin_choice": 2, "cell": {"a": 11.376, "c": 13.413}, "sites": [["Ca", "16f", 0.2255, 0.0148, 0.4037], ["Mg", "16f", 0.0067, 0.3841, 0.3221], ["Mg", "16f", 0.0155, 0.0886, 0.0605], ["Mg", "16f", 0.0294, 0.094, 0.5612], ["Si", "16f", 0.0399, 0.0693, 0.8032], ["N", "16f", 0.0398, 0.3992, 0.9137], ["N", "16f", 0.0539, 0.4289, 0.699], ["N", "16f", 0.0877, 0.4226, 0.1843], ["N", "16f", 0.0992, 0.42, 0.4537]], "relaxed_in": "r²SCAN", "starting_structure": "a measured one from the Crystallography Open Database"}, "values": {"host_band_gap_eV": 3.7, "stable_charges": [0, -1], "further_charges_may_be_stable": true, "transition_levels": [{"charges": "0/-1", "above_valence_band_eV": 0.56, "below_conduction_band_eV": 3.14}]}, "ground_state": {"method": "r²SCAN", "program": "our DFT code", "energy_above_hull_meV_per_atom": 0, "magnetic_order": "none"}, "notes_on_the_results": {"notes": ["VASP then ran HSE06 on three of the defect's structures and on the perfect cell, with the atoms held. Those are the states that were stable in r²SCAN or might become so, and the hybrid hasn't tested any other charge. The valence-band top is the perfect cell's highest level, moved by r²SCAN's step from its k-point to the true top, and the gap of 3.7 eV is HSE06's by our DFT code.", "As the Fermi level rises through the gap, the defect's charge goes from 0 to −1. (0/−1) lies 0.56 eV above the valence-band top and 3.14 eV below the conduction-band bottom. No positive state was found to be stable in the gap (but no starting structure put a second hole into the first one's distortion).", "Counting from the valence-band top, the study from r²SCAN's energies, in the same gap, has (0/−1) at 0.80 eV. That study's energy at a charge of 0 isn't plain r²SCAN's, whose self-interaction tends to spread a carrier. The trapped hole's energy is taken from its orbital, as calculated in the same structure without that carrier.", "At a charge of −1, it has 4 N at 1.86 to 1.89 Å, where Si had 4 N at 1.76 Å. At a charge of 0, with one unpaired electron and 78% of the atoms' spin on two N, it has 4 N at 1.85 to 1.89 Å, where Si had 4 N at 1.76 Å.", "With self-interaction taken out, the study in r²SCAN traps a hole 0.80 eV from the valence-band top, at a charge of 0. Methods can differ by half an eV or more on such a carrier, even on one structure.", "HSE06 often makes so wide a gap too narrow, by a few tenths of an eV or, in the widest, by over 2 eV, so levels may lie further from one edge or both than is given, and one just inside the true gap may be missed."]}, "run_times": {"this_property": ["Our DFT code, r²SCAN single point (72 atoms, 16 k-points): 9 s on 16 vCPUs (AMD EPYC).", "Our DFT code, HSE06 single point with band energies (72 atoms, 2×2×2 k-mesh, bands at 1 k-point): 2.9 min on 32 vCPUs (AMD EPYC).", "Our DFT code, r²SCAN single point with band energies (72 atoms, 3×3×3 k-mesh, bands at 4 k-points): 15 s on 16 vCPUs (AMD EPYC).", "Our DFT code, r²SCAN DFPT Γ-point phonons, permittivity and Born charges with their ground state (72 atoms, 16 k-points, further k-points of its own for the field's response): 6.1 min on 16 vCPUs (AMD EPYC).", "pydefect, finite-size charge corrections, 16 runs: 2 to 3 s each on 4 vCPUs, summing to 35 s.", "Its runs, timed or not, include those on the perfect crystal, and the semilocal search for the defect's structures."]}}